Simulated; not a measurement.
{"formula": "Ti5InAl4", "space_group": "P4/mmm", "property": "plasma frequency and Fermi velocity", "method": {"name": "r²SCAN", "program": "The DFT code and BoltzTraP2 26.3.1", "known_error": "In our tests on 28 metals, its plasma frequencies missed the measured ones by 13% in the median and were mostly too high, most of all in the magnets Fe and FeSn, at 1.7 and 2.6 times the measured."}, "notes": ["BoltzTraP2 interpolated the bands from 155 irreducible k-points. The sums over the Fermi surface are at 300 K, without spin–orbit coupling. The plasma frequency is Drude's, unscreened. All electrons are taken to have one mean free path λ, which isn't calculated. Correlations that make electrons heavier are left out."], "structure": {"cell": {"a": 2.854, "c": 20.425}, "sites": [["Ti", "1a", 0, 0, 0], ["Ti", "2g", 0, 0, 0.1966], ["Ti", "2g", 0, 0, 0.389], ["In", "1d", 0.5, 0.5, 0.5], ["Al", "2h", 0.5, 0.5, 0.0981], ["Al", "2h", 0.5, 0.5, 0.2936]], "relaxed_in": "r²SCAN", "starting_structure": "a calculated one from the Alexandria database"}, "values": {"plasma_frequency_eV": 4.18, "rms_fermi_velocity_1e5_m_per_s": 3.74, "resistivity_times_mean_free_path_1e-16_ohm_m2": 11.2, "lowest_plasma_frequency_eV": 2.36, "highest_plasma_frequency_eV": 4.84, "resistivity_times_mean_free_path_along_best_axis_1e-16_ohm_m2": 8.32, "resistivity_times_mean_free_path_along_worst_axis_1e-16_ohm_m2": 37.7}, "ground_state": {"method": "r²SCAN", "program": "dft", "energy_above_hull_meV_per_atom": 6, "magnetic_order": "none"}, "notes_on_the_results": {"notes": ["The plasma frequency is 4.84 eV in the ab plane and 2.36 along c, with a root mean square of 4.18. On their own k-mesh, these sums have 0.80 states per eV and atom at the Fermi level.", "The resistivity times λ is 8.32 × 10⁻¹⁶ Ω m² in the ab plane and 37.7 along c, with a harmonic mean of 11.2."]}, "run_times": {"this_property": ["r²SCAN single point with band energies (10 atoms, 256 k-points, bands at 70 k-points): 15 s on 4 vCPUs (AMD EPYC).", "r²SCAN single point with band energies, 2 runs (10 atoms, 256 k-points): 9 s (bands at 155 k-points) and 10 s (bands at 320 k-points) on 16 vCPUs (AMD EPYC).", "BoltzTraP2, band interpolation and Boltzmann transport, 2 runs (10 atoms, 7 bands): 5 s (155 irreducible k-points) and 7 s (70 irreducible k-points) on 4 vCPUs (AMD EPYC).", "Together these used 6.9 vCPU-minutes."]}}